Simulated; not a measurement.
{"formula": "NaCuTiS3", "space_group": "Pnma", "property": "orbital make-up of the electronic states", "method": {"name": "r²SCAN, with Löwdin's projections of the states", "program": "our DFT code", "known_error": "In our tests on 61 crystals, our DFT code and VASP agreed within 0.05 eV on a centre and 1 point on a share nine times in ten, but another choice of orbitals often changes a share by 10 to 60% of itself, and typically moves a centre by 0.1 eV, or by 0.3 for an early metal's d and 0.7 for a metal's p."}, "notes": ["Our DFT code projects the states on free atoms' orbitals, made orthogonal by Löwdin's method, and our own script averages over energy, so counts and shares are approximate.", "A shell's centre is the mean energy of the middle 80% of its filled states, over all its element's atoms, and its marks are the means around their 10% and 90% points. Its count includes its share of the bonds, so a formally empty shell has one too.", "Energies are from the valence-band top, and states are counted down to −12 eV, or −17 for Ti 3d and S 3p. A shell may have gaps between its marks, so its centre is a mean and needn't be a level. Weight in a distant band can pull a mark far out, and the centre too.", "The shares of the highest filled and the lowest empty state are means over any states that are degenerate with them. Those within 0.3 eV can differ, since a flatter band nearby can outweigh that state.", "The rest of the states lies in shells that aren't named, such as most elements' outer s, or in no orbital, as between the atoms. Most metals' empty p shells aren't projected on, so their neighbours' counts and shares take in part of that weight.", "The remaining notes are on the crystal's structure and ground state.", "r²SCAN puts Cu's and Ag's filled d levels too high, so such a compound's gap is typically 0.6 to 1.1 eV too narrow, and can close."], "structure": {"cell": {"a": 12.886, "b": 3.572, "c": 9.587}, "sites": [["Na", "4c", 0.234, 0.25, 0.0421], ["Cu", "4c", 0.4885, 0.25, 0.5947], ["Ti", "4c", 0.0116, 0.25, 0.3258], ["S", "4c", 0.0948, 0.25, 0.5653], ["S", "4c", 0.3665, 0.25, 0.761], ["S", "4c", 0.401, 0.25, 0.3728]], "relaxed_in": "r²SCAN", "starting_structure": "a calculated one from the Materials Project"}, "values": {"filled_shells": {"Cu 3d": {"electrons_per_atom": 9.6, "centre_eV": -2.83, "lower_mark_eV": -4.6, "upper_mark_eV": -1.2}, "Ti 3d": {"electrons_per_atom": 2.6, "centre_eV": -3.33, "lower_mark_eV": null, "upper_mark_eV": -1.2}, "S 3p": {"electrons_per_atom": 4.8, "centre_eV": -3.41, "lower_mark_eV": -5.3, "upper_mark_eV": -1.2}}, "shares_within_0.3_eV_of_the_valence_band_top_percent": {"S 3p": 47, "Cu 3d": 33, "Ti 3d": 18, "the rest": 2}, "shares_within_0.3_eV_of_the_conduction_band_bottom_percent": {"Ti 3d": 81, "S 3p": 11, "Cu 3d": 2, "the rest": 6}, "shares_of_the_highest_filled_state_percent": {"S 3p": 49, "Cu 3d": 30, "Ti 3d": 21, "the rest": 1}, "shares_of_the_lowest_empty_state_percent": {"Ti 3d": 83, "S 3p": 9, "Cu 3d": 1, "the rest": 7}}, "ground_state": {"method": "r²SCAN", "program": "our DFT code", "energy_above_hull_meV_per_atom": 0, "magnetic_order": "none"}, "notes_on_the_results": {"notes": ["Part of Ti 3d lies far down, among the s bands, which pull its lower mark down to −8.0 eV, so that isn't given as a value."]}, "run_times": {"this_property": ["Our DFT code, r²SCAN single point with density of states (24 atoms, 72 k-points, 480-point k-mesh for the density of states): 46 s on 16 vCPUs (AMD EPYC)."]}}